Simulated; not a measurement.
{"reaction": "In(dmp)3 → In(dmp)2 + dmp", "what": "Loss of dmp from tris(3-dimethylaminopropyl)indium as a radical, in the gas", "ligands": {"dmp": "3-dimethylaminopropyl"}, "about": "Each species is calculated as one uncharged molecule in vacuum, in its lowest form found, whatever its form in a real solid, liquid or vapour. Molecules are chosen to fill series, and some have never been made.", "series": ["Loss of dmp from M(dmp)3 as a radical, in the gas", "Loss of X from InX3 as a radical, in the gas", "Loss of dmp from In(dmp)Z2 as a radical, in the gas"], "method": {"program": "The DFT code, in Gaussian basis sets, with all electrons and scalar relativity (X2C).", "structures": "Shapes, conformers and spins were searched with the learned potential OrbMol-v2. The lowest few of each spin were then relaxed in PBE0-D3(BJ), which also gave the harmonic vibrations. That used x2c-TZVPPall on C and H, and the energies' basis on other atoms.", "energies": "Single points on those structures, each with a search for lower electronic states, in x2c-TZVPPall (quadruple zeta from K on) with added diffuse functions, and with no counterpoise correction. Open shells are unrestricted, and so is a singlet where that lowers it. Each species has the spin that is lowest in ωB97M-V, which is the main method. ωB97M(2) is a double hybrid.", "thermal_terms": "An ideal gas at 1 bar, of rigid rotors with PBE0-D3(BJ)'s unscaled harmonic vibrations. The entropy of modes under about 100 cm⁻¹ is damped by Grimme's formula. Only one conformer counts, so entropies and free energies of floppy molecules are rough. All the methods share these terms, and the spin–orbit shift.", "charges_and_bond_orders": "Intrinsic charges and spin populations come from the DFT code's own form of intrinsic atomic orbitals, and bond orders are Wiberg–Mayer indices in similar orbitals.", "spin_orbit_coupling": "Its shift is that of self-consistent two-component PBE0, in a triple-zeta basis with spin–orbit core potentials on heavy atoms. A light degenerate radical has its first-order lowering instead, and a free F, Cl or Br atom has its hydride's shift plus that lowering (an atom's from the DFT code's built-in PBE atom)."}, "check_against_measurements": "This reaction counts as unchecked, as the check had too few cases like it. On 36 measured main-group bond enthalpies (nearly all to H, halogens or alkyls, and none of them to Ga or In), ωB97M-V is off by a mean of 10 kJ/mol (3.1%), and passes the marks that were set beforehand.", "check_of_the_search": "Of 139 random reactions that were searched again, with 2.5 times the effort and other random starts, 0 of 263 species and 2 of 32 saddles came out over 4 kJ/mol lower. The largest fall in a barrier was 41 kJ/mol (13%). The reaction enthalpies moved by a mean of 0.1 kJ/mol (0.04%). That leaves out 1 whose repeat hadn't ended.", "products_less_reactants": {"enthalpy_at_298_K_kJ_per_mol": {"ωB97M-V": 279.7, "PBE0-D3(BJ)": 256.9, "r²SCAN-D4": 238.9, "ωB97M(2)": 276.3}, "agreement": "The 4 values agree on its sign. They span 41 kJ/mol, or 15% of ωB97M-V's.", "its_parts_kJ_per_mol": {"ωB97M-V electronic energy": 292.5, "spin–orbit shift": 0.0, "PBE0-D3(BJ) zero-point energy": -15.7, "heating to 298 K": 2.9}, "PBE0-D3(BJ)_entropy_at_298_K_J_per_mol_K": 237, "ωB97M-V_Gibbs_energy_at_1_bar_kJ_per_mol": {"298 K": 209, "500 K": 159, "700 K": 110}, "D3(BJ)_dispersion's_part_of_PBE0's_value_kJ_per_mol": 38.4}, "the_broken_bond_in_PBE0-D3(BJ)": {"ligand": "dmp", "binds": "by 1 of its 2 possible donor atoms", "distances_Å": {"In–C": 2.197, "In–N": 3.589}, "sum_of_those_bonds'_orders": 0.8, "relaxed_force_constant_N_per_m": 164, "ligand's_intrinsic_charge_e": -0.33, "ligand's_Bader_charge_e": -0.45, "electronic_energy_to_part_the_unrelaxed_fragments_kJ_per_mol": 318, "their_relaxation_afterwards_kJ_per_mol": {"the rest": -2, "the ligand": -47}}, "ceilings_on_the_rate": {"method": "A rough ceiling, as no path was searched: the equilibrium constant, times the rate at which the two products would rejoin if every collision of hard spheres 5 Å across did so, and at most kT/h. A barrier to rejoining, a change of spin or the need to line up makes the real rate lower, perhaps by powers of ten. It's the forward rate alone, in the high-pressure limit, so a small molecule at a reactor's pressure can be far slower, and a surface far faster. The rates aren't checked against measurements, and an error of 10 kJ/mol changes one 8-fold at 300 °C. The methods share their entropies, whose error can be tenfold too, and isn't in the spread.", "200 °C": {"log10_of_the_rate_per_s": {"ωB97M-V": -8.7, "PBE0-D3(BJ)": -6.1, "r²SCAN-D4": -4.2, "ωB97M(2)": -8.3}, "spread_across_methods_in_powers_of_ten": 4.5, "in_ωB97M-V": {"set_by": "the products' parting", "ΔH_kJ_per_mol": 279, "log10_of_the_prefactor_of_exp(−ΔH/RT)_per_s": 22.2}}, "300 °C": {"log10_of_the_rate_per_s": {"ωB97M-V": -3.3, "PBE0-D3(BJ)": -1.2, "r²SCAN-D4": 0.5, "ωB97M(2)": -2.9}, "spread_across_methods_in_powers_of_ten": 3.7, "in_ωB97M-V": {"set_by": "the products' parting", "ΔH_kJ_per_mol": 278, "log10_of_the_prefactor_of_exp(−ΔH/RT)_per_s": 22.1}}, "400 °C": {"log10_of_the_rate_per_s": {"ωB97M-V": 0.5, "PBE0-D3(BJ)": 2.3, "r²SCAN-D4": 3.7, "ωB97M(2)": 0.8}, "spread_across_methods_in_powers_of_ten": 3.2, "in_ωB97M-V": {"set_by": "the products' parting", "ΔH_kJ_per_mol": 277, "log10_of_the_prefactor_of_exp(−ΔH/RT)_per_s": 22.1}}}, "species": [{"species": "In(dmp)3", "name": "tris(3-dimethylaminopropyl)indium", "formula": "C15H36InN3", "spin": "singlet", "starts_relaxed": {"by the learned potential": 40, "by DFT, until clearly higher": 4}, "in_PBE0-D3(BJ)": {"bonds_to_the_centre": [{"ligand": "dmp", "count": 1, "binds": "by 1 of its 2 possible donor atoms", "distances_Å": {"In–C": 2.197, "In–N": 3.589}, "sum_of_those_bonds'_orders": 0.8, "relaxed_force_constant_N_per_m": 164, "ligand's_intrinsic_charge_e": -0.33}, {"ligand": "dmp", "count": 1, "binds": "by 2 of its 2 possible donor atoms", "distances_Å": {"In–C": 2.195, "In–N": 2.575}, "sum_of_those_bonds'_orders": 1.01, "ligand's_intrinsic_charge_e": -0.21}, {"ligand": "dmp", "count": 1, "binds": "by 2 of its 2 possible donor atoms", "distances_Å": {"In–C": 2.213, "In–N": 2.627}, "sum_of_those_bonds'_orders": 0.98, "ligand's_intrinsic_charge_e": -0.24}], "angles_degrees": {"C–In–C": [112, 115, 133], "C–In–N": [77, 78, 94, 95, 96, 97], "N–In–N": [168]}, "centre's_charge_e": {"intrinsic": 0.77, "Bader": 1.3}, "dipole_moment_D": 0.69, "highest_filled_level_eV": -5.53, "orbital_gap_eV": 5.28, "zero_point_energy_kJ_per_mol": 1319.8, "entropy_at_298_K_J_per_mol_K": 691, "strongest_harmonic_infrared_bands_[cm⁻¹,km/mol]": [[2936, 205], [2975, 313], [3005, 176], [3072, 126], [3090, 129]], "atoms_Å": "In 0.000 0.000 0.000; C 2.019 -0.855 0.142; C 2.731 -1.130 1.460; C 3.167 0.091 2.252; N 2.097 0.931 2.761; C 2.644 2.099 3.408; C 1.227 0.218 3.664; H 2.658 -0.219 -0.481; H 1.935 -1.797 -0.412; H 3.652 -1.698 1.275; H 2.128 -1.780 2.101; H 3.810 -0.244 3.089; H 3.795 0.719 1.611; H 3.264 1.846 4.287; H 1.837 2.755 3.742; H 3.271 2.656 2.709; H 1.775 -0.223 4.516; H 0.704 -0.582 3.141; H 0.475 0.901 4.061; C -1.171 1.322 1.303; C -0.649 2.747 1.191; C -0.363 3.141 -0.249; N 0.687 2.327 -0.863; C 1.996 2.666 -0.333; C 0.678 2.466 -2.307; H -2.209 1.281 0.955; H -1.174 0.992 2.342; H 0.263 2.854 1.785; H -1.358 3.481 1.593; H -0.096 4.208 -0.321; H -1.271 2.995 -0.841; H 2.039 2.431 0.729; H 2.758 2.072 -0.838; H 2.227 3.731 -0.485; H 0.893 3.500 -2.619; H -0.295 2.177 -2.701; H 1.432 1.811 -2.745; C -1.038 -0.627 -1.851; C -2.094 -1.676 -1.526; C -1.580 -2.744 -0.574; N -1.207 -2.214 0.738; C -0.379 -3.163 1.455; C -2.375 -1.878 1.532; H -1.503 0.227 -2.351; H -0.307 -1.040 -2.554; H -2.978 -1.199 -1.091; H -2.458 -2.194 -2.423; H -0.680 -3.191 -1.007; H -2.317 -3.554 -0.452; H -0.901 -4.119 1.622; H -0.104 -2.755 2.429; H 0.534 -3.359 0.893; H -2.059 -1.449 2.483; H -2.985 -1.137 1.020; H -2.994 -2.766 1.733"}}, {"species": "In(dmp)2", "name": "bis(3-dimethylaminopropyl)indium", "formula": "C10H24InN2", "spin": "doublet", "⟨S²⟩_in_ωB97M-V": 0.752, "starts_relaxed": {"by the learned potential": 32, "by DFT, until clearly higher": 3}, "in_PBE0-D3(BJ)": {"bonds_to_the_centre": [{"ligand": "dmp", "count": 2, "binds": "by 2 of its 2 possible donor atoms", "distances_Å": {"In–C": 2.225, "In–N": 2.617}, "sum_of_those_bonds'_orders": 1.03, "ligand's_intrinsic_charge_e": -0.2}], "angles_degrees": {"C–In–C": [117], "C–In–N": [77, 96, 97], "N–In–N": [168]}, "centre's_charge_e": {"intrinsic": 0.41, "Bader": 0.81}, "centre's_intrinsic_spin_population": 0.79, "dipole_moment_D": 0.48, "highest_filled_level_eV": -3.78, "orbital_gap_eV": 2.6, "zero_point_energy_kJ_per_mol": 877.5, "entropy_at_298_K_J_per_mol_K": 558, "strongest_harmonic_infrared_bands_[cm⁻¹,km/mol]": [[920, 83], [1499, 84], [2975, 471], [3010, 188], [3105, 85]], "atoms_Å": "In 0.000 0.000 0.000; C 0.787 -1.182 -1.713; C -0.360 -1.671 -2.583; C -1.400 -0.592 -2.842; N -2.050 -0.119 -1.622; C -2.984 -1.096 -1.093; C -2.720 1.149 -1.836; H 1.440 -0.513 -2.286; H 1.400 -2.016 -1.367; H -0.841 -2.537 -2.117; H -0.012 -2.024 -3.562; H -0.902 0.270 -3.296; H -2.158 -0.943 -3.562; H -3.799 -1.303 -1.804; H -3.415 -0.721 -0.164; H -2.471 -2.029 -0.866; H -3.142 1.506 -0.895; H -2.006 1.890 -2.193; H -3.535 1.065 -2.571; C 0.269 2.207 -0.090; C 1.722 2.553 0.202; C 2.273 1.790 1.398; N 2.306 0.345 1.182; C 2.393 -0.376 2.437; C 3.392 -0.046 0.302; H -0.024 2.563 -1.081; H -0.394 2.687 0.634; H 2.342 2.348 -0.676; H 1.856 3.622 0.410; H 1.620 1.974 2.256; H 3.276 2.155 1.669; H 2.380 -1.449 2.247; H 3.314 -0.131 2.988; H 1.533 -0.131 3.062; H 3.344 -1.119 0.115; H 4.373 0.193 0.740; H 3.308 0.463 -0.657"}}, {"species": "dmp", "name": "3-dimethylaminopropyl radical", "formula": "C5H12N", "smiles": "[CH2]CCN(C)C", "spin": "doublet", "⟨S²⟩_in_ωB97M-V": 0.753}], "run_times": ["search over shapes, conformers and spins, with the learned potential OrbMol-v2, 3 runs (18 to 55 atoms): 28 to 1,020 s each on 4 vCPUs (AMD EPYC).", "PBE0-D3(BJ) relaxations and vibrations, in the DFT code (55 atoms): 985 s on 32 vCPUs (AMD EPYC).", "single points in four functionals, with PBE0's charges and bond orders, in the DFT code (55 atoms): 459 s on 32 vCPUs (AMD EPYC).", "PBE0-D3(BJ) relaxations and vibrations, in the DFT code (37 atoms): 985 s on 16 vCPUs (AMD EPYC).", "single points in four functionals, with PBE0's charges and bond orders, in the DFT code (37 atoms): 273 s on 16 vCPUs (AMD EPYC).", "PBE0-D3(BJ) relaxations and vibrations, in the DFT code (18 atoms): 72 s on 8 vCPUs (AMD EPYC).", "single points in four functionals, with PBE0's charges and bond orders, in the DFT code (18 atoms): 45 s on 8 vCPUs (AMD EPYC).", "PBE0 single points without and with spin–orbit coupling, in the DFT code, 2 runs (37 to 55 atoms): 83 to 181 s each on 16 vCPUs (AMD EPYC).", "PBE0 single points without and with spin–orbit coupling, in the DFT code (18 atoms): 68 s on 4 vCPUs (AMD EPYC).", "PBE0-D3(BJ) single points of the two unrelaxed fragments, in the DFT code (37 atoms): 21 s on 16 vCPUs (AMD EPYC)."]}